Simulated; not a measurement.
{"formula": "Y3Al", "space_group": "Pm-3m", "property": "magnetic moments under pressure", "method": {"name": "r²SCAN, from cells of slightly less and more volume with the shape and atoms relaxed, at 0 K", "program": "dft", "known_error": "In our tests of r²SCAN on three strongly magnetic metals, the net moment's fall with pressure was within 12% of the measured one in two of them, but three times too small in YFe₂, and in 29 crystals whose d ln m/d ln V was 1 or more, another meta-GGA found no magnetic order in half, and typically differed by a factor of two in the rest."}, "notes": ["The remaining notes are on the crystal's structure and ground state.", "A real form can lie above another if it is made at high pressure or temperature. DFT can also misrank two forms, as r²SCAN puts rutile above anatase, and hcp Co above bcc."], "caution": "The crystal's structure or ground state is in some doubt; see the notes after the results.", "structure": {"cell": {"a": 4.794}, "sites": [["Y", "3c", 0, 0.5, 0.5], ["Al", "1a", 0, 0, 0]], "relaxed_in": "r²SCAN", "starting_structure": "a calculated one from the Materials Project"}, "values": {"log_moment_slope_with_log_volume": 2.37, "hydrostatic_bulk_modulus_GPa": 48.4}, "ground_state": {"method": "r²SCAN", "program": "dft", "energy_above_hull_meV_per_atom": 64, "magnetic_order": "ferromagnetic"}, "notes_on_the_results": {"notes": ["With 2% less and more volume (steps of 0.02 in ln V), and the shape and atoms relaxed, in the same magnetic order, the pressure changes by +1.00 and −0.94 GPa, which is a bulk modulus of 48.4 GPa.", "The integral of the spin density's size, which is 0.40 μB per atom, changes by −5.07% when squeezed and by +4.42% when stretched, so d ln m/d ln V is 2.37. The net moment changes by −0.068 and +0.058 μB per formula unit.", "The remaining notes are on the crystal's structure and ground state.", "Another structure of this formula, one from Alexandria in space group Immm, lies 30 meV per atom below the crystal.", "DFT often gives a metal weak moments that the real one lacks, so this one's may not be real."]}, "run_times": {"this_property": ["r²SCAN relaxation in a fixed cell, 3 runs (4 atoms, 2,048 k-points, spin-polarised, 1 step): 7 to 8 s each on 16 vCPUs (AMD EPYC), summing to 22 s."]}}